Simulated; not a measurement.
{"formula": "Y3In", "space_group": "P6_3/mmc", "property": "a calculation that gave no result", "of": {"calculation": "magnetocrystalline anisotropy", "settings": {"functional": "r2SCAN", "self-consistent": false}}, "method": {"name": "magnetocrystalline anisotropy, for the crystal as relaxed in r²SCAN", "program": "dft"}, "notes": ["The remaining notes are on the crystal's structure and ground state.", "r²SCAN can give a metal moments that are too large, or that the real one lacks, and can choose the wrong order."], "caution": "The crystal's structure or ground state is in some doubt; see the notes after the results.", "structure": {"cell": {"a": 6.908, "c": 5.647}, "sites": [["Y", "6h", 0.8287, 0.6574, 0.25], ["In", "2c", "1/3", "2/3", 0.25]], "relaxed_in": "r²SCAN", "starting_structure": "a calculated one from the Materials Project"}, "ground_state": {"method": "r²SCAN", "program": "dft", "energy_above_hull_meV_per_atom": 20, "magnetic_order": "ferromagnetic"}, "notes_on_the_results": {"notes": ["The anisotropy is not settled, since the spins' response to spin–orbit coupling could not be solved.", "The remaining notes are on the crystal's structure and ground state.", "Learned potentials relaxed some other structures of this formula and put them higher, and DFT didn't calculate them, so one may still be lower."]}, "run_times": {"this_calculation": ["r²SCAN single point with force-theorem magnetic anisotropy, stopped by an error (8 atoms, 252 k-points, spin-polarised): 23 s on 16 vCPUs (AMD EPYC)."]}}